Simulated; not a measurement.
{"material": "amorphous Tm₀.₈Al₀.₂O₁.₀₉N₀.₂₇ on GaN", "family": "amorphous insulators on GaN and silicon carbide", "design": {"channel": "GaN", "host": "Tm", "guest": "Al", "share": 0.2, "nitrogen": 0.2}, "what": "one cell of amorphous Tm₀.₈Al₀.₂O₁.₀₉N₀.₂₇", "formula": "Al9Tm35N12O48", "method": "Quenched from the melt with the learned potential PET-MAD, which also gave the vibrations, and relaxed with its cell in r²SCAN (our DFT code). The gap with vibrations is from one snapshot, so its difference from the gap at rest is noisy. A gap is at Γ. It passes over one filled level for every 20 anions, and up to as many empty ones that are spread over fewer than ten atoms. The optical permittivity is from r²SCAN in VASP.", "check_against_measurements": {"summary": "Barriers for holes were compared with 18 photoemission values from three groups, mostly of simple oxides on GaN. A change of insulator within one group's values was 0.63 eV off, against 1.03 eV for predicting no change, but among the metal oxides alone it was hardly better than predicting no change. Barriers for electrons failed the same check (1.6 eV off, no better than no change), and oxynitrides, the interface's own dipole and the other properties are unchecked.", "properties": {"barrier for holes": {"bar": "missed, with an error in a change of 0.63 eV, where 0.5 was allowed and predicting no change gives 1.03", "least_change_taken_as_resolved": "0.65 eV"}}, "failed": {"barrier for electrons": "an error in a change of 1.63 eV, against a bar of 0.50 and 1.60 for predicting no change"}}, "known_limit": "Against 12 measured cases on GaN and SiC, ten of this method's conduction edges were within about 0.8 eV, as often high as low. MgO's was about 3 eV too low, and that of an oxide of Al and Ti 1.5 eV too high. So a change in the barrier for electrons between insulators was no better than predicting none. Where our DFT code holds a lanthanide's 4f shell in the core, it uses pslibrary's PAW files with an added f projector. That projector was set by agreement with VASP, so a repeat in VASP isn't wholly independent.", "caveats": ["The learned potential treated Tm as Lu. DFT has Tm with its 4f shell in the core, so the edges leave out any 4f levels.", "By our own rule, a cell is partly crystallised if its cations' strongest Bragg peak is over half a perfect crystal's. Glassy ones have 0.15 to 0.4 of it, and some lie between.", "The hybrid's gaps of these glasses can miss those of real films by about 2 eV either way. Silica's is 9.9 eV against a measured 8.9 (Afanas'ev and Stesmans, 2000), and MgO's barriers on GaN are 2.3 eV for holes and 0.1 for electrons, against a measured 1.2 and 2.8 (Supardan and colleagues, 2019)."], "quench_ps": 13.8, "partly_crystallised": false, "density_g_cm3": 8.044, "optical_permittivity_zz": 4.035, "gap_ev": {"r2scan": 2.676, "hse06": 3.474, "dielectric_dependent_pbe0": 4.179, "dielectric_dependent_pbe0_with_vibrations": 4.169}, "cations": {"Al": {"anions_around": 4.0, "median_bond_angstrom": 1.793}, "Tm": {"anions_around": 5.971, "median_bond_angstrom": 2.257}}, "largest_force_left_ev_angstrom": 0.021, "structure_from_learned_potential": {"lattice_angstrom": [[11.391, 0.0, 0.0], [0.0, 11.391, 0.0], [0.0, 0.0, 11.391]], "sites_fractional": [["Al", 0.0827, 0.8463, 0.4713], ["O", 0.5788, 0.5535, 0.7763], ["O", 0.7001, 0.8489, 0.4353], ["Al", 0.8559, 0.9572, 0.7333], ["Tm", 0.6906, 0.2256, 0.2393], ["N", 0.5838, 0.4779, 0.4862], ["O", 0.8684, 0.1542, 0.2419], ["Tm", 0.4712, 0.1828, 0.4553], ["O", 0.6415, 0.7141, 0.606], ["O", 0.943, 0.8743, 0.4209], ["O", 0.2644, 0.7036, 0.7185], ["Tm", 0.8075, 0.983, 0.3648], ["O", 0.8155, 0.8121, 0.7105], ["N", 0.1895, 0.9507, 0.5365], ["Tm", 0.0364, 0.4572, 0.9085], ["Al", 0.3209, 0.0411, 0.59], ["Tm", 0.6121, 0.6774, 0.4182], ["O", 0.4292, 0.6944, 0.4916], ["Al", 0.6293, 0.514, 0.1653], ["Tm", 0.4332, 0.1964, 0.7963], ["O", 0.8506, 0.4859, 0.8476], ["Al", 0.2407, 0.3377, 0.9941], ["Tm", 0.6065, 0.9141, 0.5924], ["O", 0.7617, 0.5378, 0.0813], ["N", 0.3308, 0.0287, 0.0491], ["O", 0.9374, 0.6721, 0.1671], ["O", 0.7559, 0.2947, 0.6317], ["Tm", 0.1744, 0.9356, 0.0579], ["O", 0.7882, 0.597, 0.3889], ["O", 0.1155, 0.2721, 0.9409], ["O", 0.216, 0.7511, 0.0951], ["O", 0.52, 0.1515, 0.2363], ["Tm", 0.1524, 0.8748, 0.7147], ["Tm", 0.8485, 0.7315, 0.5344], ["O", 0.6775, 0.1474, 0.4173], ["Tm", 0.4637, 0.4655, 0.9071], ["N", 0.4485, 0.9882, 0.5058], ["O", 0.5348, 0.4225, 0.0842], ["Tm", 0.6911, 0.7737, 0.1288], ["Al", 0.7269, 0.4527, 0.4196], ["O", 0.1683, 0.7594, 0.3813], ["Al", 0.9283, 0.2326, 0.3665], ["Tm", 0.4715, 0.9842, 0.1593], ["Tm", 0.2202, 0.6694, 0.9178], ["Tm", 0.837, 0.0512, 0.0628], ["O", 0.4037, 0.6429, 0.9502], ["Tm", 0.3409, 0.8444, 0.4244], ["N", 0.089, 0.4712, 0.7259], ["O", 0.3109, 0.5752, 0.2512], ["Tm", 0.2317, 0.3502, 0.6472], ["Tm", 0.1035, 0.1312, 0.5117], ["Tm", 0.4199, 0.2841, 0.1546], ["Tm", 0.4079, 0.698, 0.1387], ["O", 0.8549, 0.3621, 0.4041], ["O", 0.8725, 0.2536, 0.8467], ["O", 0.5367, 0.2092, 0.6358], ["O", 0.0419, 0.7581, 0.5954], ["N", 0.7459, 0.0394, 0.6483], ["N", 0.576, 0.6488, 0.226], ["O", 0.3958, 0.3349, 0.3335], ["O", 0.0263, 0.6385, 0.9462], ["O", 0.5503, 0.0616, 0.8566], ["N", 0.5473, 0.8618, 0.036], ["O", 0.2248, 0.4831, 0.9571], ["N", 0.0818, 0.2235, 0.3392], ["O", 0.6114, 0.3233, 0.8502], ["O", 0.7246, 0.1985, 0.0562], ["Tm", 0.755, 0.637, 0.7742], ["O", 0.6935, 0.4105, 0.2643], ["Tm", 0.4028, 0.5131, 0.4082], ["Tm", 0.9134, 0.3993, 0.6793], ["Tm", 0.0518, 0.2311, 0.1381], ["O", 0.901, 0.1312, 0.4806], ["Tm", 0.6569, 0.8825, 0.8837], ["Tm", 0.0244, 0.156, 0.8284], ["O", 0.3801, 0.2896, 0.9594], ["O", 0.8486, 0.5649, 0.6235], ["O", 0.3175, 0.0361, 0.7474], ["O", 0.3946, 0.8512, 0.2543], ["O", 0.0673, 0.4879, 0.2784], ["O", 0.7623, 0.9389, 0.1892], ["O", 0.9365, 0.3726, 0.0849], ["Tm", 0.3984, 0.9346, 0.8931], ["Tm", 0.7684, 0.3678, 0.9728], ["O", 0.2295, 0.3086, 0.1463], ["N", 0.2868, 0.1923, 0.5425], ["Tm", 0.1996, 0.3711, 0.3383], ["N", 0.7719, 0.745, 0.955], ["Tm", 0.4674, 0.6789, 0.6856], ["O", 0.8053, 0.0092, 0.8789], ["Tm", 0.5853, 0.3915, 0.6605], ["Tm", 0.1492, 0.6002, 0.6085], ["Tm", 0.8903, 0.5008, 0.2344], ["Al", 0.7613, 0.1636, 0.5488], ["N", 0.2442, 0.4713, 0.5038], ["O", 0.3969, 0.3846, 0.7387], ["O", 0.519, 0.841, 0.7584], ["O", 0.0066, 0.9889, 0.7394], ["Al", 0.891, 0.6606, 0.018], ["O", 0.0249, 0.0648, 0.0422], ["O", 0.0592, 0.2361, 0.6627], ["Tm", 0.703, 0.1629, 0.7971], ["Tm", 0.1356, 0.6535, 0.2338], ["O", 0.2123, 0.8663, 0.8918]]}, "structure_after_r2scan": {"lattice_angstrom": [[11.695, 0.098, -0.004], [0.098, 11.36, -0.083], [-0.004, -0.083, 11.02]], "sites_fractional": [["Al", 0.0841, 0.8394, 0.4609], ["O", 0.5899, 0.5533, 0.7832], ["O", 0.7026, 0.8476, 0.4393], ["Al", 0.8467, 0.952, 0.7369], ["Tm", 0.6763, 0.2331, 0.228], ["N", 0.6006, 0.4819, 0.4791], ["O", 0.8501, 0.1581, 0.2458], ["Tm", 0.4647, 0.1727, 0.4474], ["O", 0.631, 0.7257, 0.627], ["O", 0.9479, 0.8844, 0.415], ["O", 0.2596, 0.7034, 0.7163], ["Tm", 0.8015, 0.9856, 0.3635], ["O", 0.842, 0.803, 0.6974], ["N", 0.1804, 0.9377, 0.5514], ["Tm", 0.0314, 0.4788, 0.895], ["Al", 0.3035, 0.0481, 0.5887], ["Tm", 0.6084, 0.6737, 0.4299], ["O", 0.4299, 0.6851, 0.5003], ["Al", 0.6338, 0.492, 0.192], ["Tm", 0.4457, 0.2189, 0.8047], ["O", 0.8549, 0.485, 0.8337], ["Al", 0.2302, 0.3727, 0.0089], ["Tm", 0.5946, 0.9157, 0.5956], ["O", 0.7382, 0.5342, 0.0844], ["N", 0.3399, 0.0457, 0.0592], ["O", 0.9625, 0.6594, 0.1201], ["O", 0.7484, 0.2857, 0.6477], ["Tm", 0.1863, 0.9476, 0.07], ["O", 0.7977, 0.6131, 0.3679], ["O", 0.1207, 0.3012, 0.9308], ["O", 0.227, 0.7629, 0.0909], ["O", 0.5204, 0.1384, 0.2421], ["Tm", 0.1045, 0.8458, 0.7265], ["Tm", 0.8572, 0.7355, 0.5149], ["O", 0.6694, 0.1427, 0.4199], ["Tm", 0.4911, 0.465, 0.9226], ["N", 0.4331, 0.9848, 0.5129], ["O", 0.5558, 0.3757, 0.121], ["Tm", 0.7044, 0.7414, 0.1319], ["Al", 0.7594, 0.4731, 0.4452], ["O", 0.1695, 0.7549, 0.3644], ["Al", 0.9158, 0.2346, 0.3731], ["Tm", 0.4782, 0.9717, 0.1676], ["Tm", 0.23, 0.6817, 0.9139], ["Tm", 0.8463, 0.0486, 0.0684], ["O", 0.4053, 0.633, 0.9391], ["Tm", 0.3337, 0.8328, 0.4361], ["N", 0.0888, 0.4686, 0.7115], ["O", 0.3226, 0.5681, 0.2395], ["Tm", 0.2356, 0.3376, 0.6528], ["Tm", 0.0846, 0.1157, 0.5108], ["Tm", 0.4044, 0.2515, 0.1467], ["Tm", 0.4192, 0.6998, 0.1366], ["O", 0.879, 0.3688, 0.4485], ["O", 0.881, 0.2451, 0.8499], ["O", 0.5191, 0.2224, 0.6272], ["O", 0.0382, 0.7366, 0.5712], ["N", 0.732, 0.0333, 0.6587], ["N", 0.5675, 0.63, 0.2369], ["O", 0.3932, 0.3195, 0.329], ["O", 0.0371, 0.6953, 0.8787], ["O", 0.5467, 0.0675, 0.8698], ["N", 0.554, 0.8352, 0.0544], ["O", 0.1834, 0.5201, 0.007], ["N", 0.064, 0.212, 0.3346], ["O", 0.611, 0.3227, 0.8584], ["O", 0.7314, 0.193, 0.041], ["Tm", 0.7553, 0.6368, 0.7617], ["O", 0.7339, 0.4056, 0.2806], ["Tm", 0.413, 0.5017, 0.395], ["Tm", 0.9163, 0.3825, 0.6564], ["Tm", 0.0482, 0.2431, 0.1366], ["O", 0.8872, 0.1306, 0.4882], ["Tm", 0.6405, 0.8821, 0.8949], ["Tm", 0.0352, 0.1582, 0.8337], ["O", 0.3681, 0.3271, 0.9668], ["O", 0.8209, 0.5476, 0.5925], ["O", 0.3156, 0.0916, 0.7489], ["O", 0.39, 0.8475, 0.2606], ["O", 0.0697, 0.4804, 0.2841], ["O", 0.777, 0.9206, 0.1828], ["O", 0.9338, 0.3805, 0.0774], ["Tm", 0.3823, 0.9649, 0.8738], ["Tm", 0.7776, 0.3756, 0.9717], ["O", 0.2214, 0.3068, 0.1526], ["N", 0.2634, 0.1884, 0.5131], ["Tm", 0.2025, 0.3417, 0.3562], ["N", 0.7761, 0.7453, 0.9434], ["Tm", 0.4615, 0.6743, 0.7041], ["O", 0.7974, 0.9949, 0.8886], ["Tm", 0.5906, 0.3945, 0.6555], ["Tm", 0.1617, 0.5929, 0.5938], ["Tm", 0.8988, 0.5101, 0.2214], ["Al", 0.7486, 0.1575, 0.5568], ["N", 0.2634, 0.4585, 0.5062], ["O", 0.4063, 0.4032, 0.747], ["O", 0.497, 0.8484, 0.769], ["O", 0.9915, 0.9934, 0.741], ["Al", 0.9215, 0.7123, 0.9782], ["O", 0.0328, 0.0723, 0.0396], ["O", 0.0594, 0.2346, 0.6604], ["Tm", 0.7099, 0.16, 0.8221], ["Tm", 0.1546, 0.6296, 0.2129], ["O", 0.2094, 0.8892, 0.8861]]}, "run_times": ["r²SCAN and HSE06 on the channel's crystal in our DFT code (4 atoms): 11 s on 16 vCPUs (Intel Xeon).", "melt, quench and vibrations of the glass with PET-MAD, 6 runs (104 atoms): 1,090 to 2,278 s each on 4 vCPUs (AMD EPYC, Intel Xeon).", "r²SCAN relaxation of the glass in our DFT code, 6 runs (104 atoms): 208 to 635 s each on 16 vCPUs (Intel Xeon).", "levels of the glass in our DFT code, once with HSE06 and twice with dielectric-dependent PBE0, 6 runs (104 atoms): 321 to 782 s each on 16 vCPUs (Intel Xeon).", "melt and quench of the insulator on the channel with PET-MAD, 10 runs (285 atoms): 879 to 3,126 s each on 16 vCPUs (AMD EPYC, Intel Xeon).", "r²SCAN relaxation of the stack in our DFT code, 10 runs (375 atoms): 431 to 1,145 s each on 16 vCPUs (Intel Xeon)."]}